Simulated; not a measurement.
{"formula": "Rb2NaAl6F21", "space_group": "C2", "property": "point defect", "of": {"defect": "Nd on Na's site"}, "method": {"name": "HSE06 supercell at one k-point, with the atoms held where r²SCAN left them after a search in PBEsol, and corrected for its size, with the 4f electrons of Nd held in the core, as many as Nd³⁺ has", "program": "VASP 6.6.1, with our DFT code for the band gap and the permittivities, and pydefect 0.10.1 for the correction", "known_error": "This sort of defect wasn't checked systematically, but donors' levels deeper than 0.1 eV were 0.3 eV from measured ones on average, and anion vacancies' 0.5 eV; any level at which the 4f shell of Nd gains or loses an electron is missing, and so is any charge that needs one."}, "notes": ["The 4f electrons of Nd are held in the core, so any band edge, level or trapping that they would bring is left out.", "Only the nearest neighbours are listed, so longer bonds may be left out.", "The remaining notes are on the crystal's structure and ground state.", "The gap of a halide in r²SCAN is typically 25 to 35% too narrow, by our tests."], "caution": "Some of these results are doubtful; see the notes after them.", "values": {"host_band_gap_eV": 9.56, "stable_charges": [2, 1, 0], "further_charges_may_be_stable": true, "transition_levels": [{"charges": "+2/+1", "above_valence_band_eV": 7.73, "below_conduction_band_eV": 1.83}, {"charges": "+1/0", "above_valence_band_eV": null, "below_conduction_band_eV": null}]}, "structure": {"cell": {"a": 12.044, "b": 6.976, "c": 10.148, "beta": 113.19}, "sites": [["Rb", "4c", 0.1369, 0, 0.9066], ["Na", "2a", 0, 0.4787, 0], ["Al", "4c", 0.0635, 0.4653, 0.6909], ["Al", "4c", 0.1867, 0.7162, 0.3069], ["Al", "4c", 0.1867, 0.2156, 0.3099], ["F", "2b", 0, 0.5127, 0.5], ["F", "4c", 0.0347, 0.6492, 0.2863], ["F", "4c", 0.0525, 0.2841, 0.3395], ["F", "4c", 0.1076, 0.224, 0.1252], ["F", "4c", 0.1231, 0.4226, 0.8757], ["F", "4c", 0.1454, 0.9649, 0.3118], ["F", "4c", 0.1401, 0.7172, 0.12], ["F", "4c", 0.1603, 0.2835, 0.6642], ["F", "4c", 0.1754, 0.6498, 0.7119], ["F", "4c", 0.2305, 0.7047, 0.4989], ["F", "4c", 0.2308, 0.4658, 0.3133]], "relaxed_in": "r²SCAN", "starting_structure": "a calculated one from the Open Quantum Materials Database"}, "ground_state": {"method": "r²SCAN", "program": "our DFT code", "energy_above_hull_meV_per_atom": 1, "magnetic_order": "none"}, "notes_on_the_results": {"notes": ["By its imaginary polar vibration the perfect crystal would distort at 0 K, and these numbers are for the undistorted form.", "Charges from +2 to 0 were calculated, in a supercell of 90 atoms whose images lie 10.1 Å apart. There, at one mean-value k-point, away from Γ, VASP relaxed eleven defect structures with PBEsol, and then, with r²SCAN, the best at each charge that the defect held. A relaxation stops, often at its first step in the second functional, once it is predicted to gain under 4 meV more in the first or 8 meV in the second, and that gain is counted. One that runs out of steps may have up to 50 meV left. The size correction (after Kumagai and Oba) uses a static permittivity taken as 4.8 to 11.7 by axis. In our DFT code's perturbation theory with r²SCAN a polar vibration is imaginary, at 25i cm⁻¹, so the crystal has no static permittivity of its own, and that vibration is taken as real and very soft.", "VASP then ran HSE06 on three of the defect's structures and on the perfect cell, with the atoms held. Those are the states that were stable in r²SCAN or might become so, and the hybrid hasn't tested any other charge. The valence-band top is the perfect cell's highest level, moved by r²SCAN's step from its k-point to the true top, and the gap of 9.6 eV is HSE06's by our DFT code.", "As the Fermi level rises through the gap, the defect's charge goes from +2 to +1, then 0. (+2/+1) lies 7.73 eV above the valence-band top and 1.83 eV below the conduction-band bottom. (+1/0) isn't settled: at a charge of 0, a further electron may well be held like the one before it, but this method can't show by how much. It isn't known whether the defect can turn negative.", "Counting from the valence-band top, the study from r²SCAN's energies, in the same gap, has (+2/+1) at 7.80 eV; (+1/0) at 9.50 eV.", "At a charge of +2, it has 8 F at 2.32 to 2.77 Å, where Na had 6 F at 2.27 to 2.34 Å. At a charge of +1, with one unpaired electron and 90% of the atoms' spin on one Nd, it has 6 F at 2.38 to 2.42 Å, where Na had 6 F at 2.27 to 2.34 Å.", "These further numbers aren't settled. By HSE06's own states, at +2, +1 and 0, (+1/0) lies 0.03 eV inside the conduction band.", "HSE06 often makes so wide a gap too narrow, by a few tenths of an eV or, in the widest, by over 2 eV, so levels may lie further from one edge or both than is given, and one just inside the true gap may be missed."]}, "run_times": {"this_property": ["Our DFT code, r²SCAN single point (30 atoms, 24 k-points): 16 s on 4 vCPUs (Intel Xeon).", "Our DFT code, HSE06 single point with band energies (30 atoms, 15 k-points, bands at 1 k-point): 95 s on 16 vCPUs (Intel Xeon).", "Our DFT code, r²SCAN single point with band energies (30 atoms, 63 k-points, bands at 4 k-points): 8 s on 16 vCPUs (AMD EPYC).", "Our DFT code, r²SCAN DFPT Γ-point phonons, permittivity and Born charges with their ground state (30 atoms, 24 k-points, further k-points of its own for the field's response): 1.7 min on 16 vCPUs (Intel Xeon).", "pydefect, finite-size charge corrections, 10 runs: 2 to 3 s each on 4 vCPUs, summing to 23 s.", "Its runs, timed or not, include those on the perfect crystal, and the semilocal search for the defect's structures."]}}